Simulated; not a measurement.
{"formula": "CoRh2Zn", "space_group": "Fm-3m", "property": "Bader charges", "method": {"name": "r²SCAN, with Bader's analysis of the density", "program": "our DFT code", "known_error": "In our tests on over 100 crystals, our DFT code's and VASP's mean charges of an element differed by 0.01 e in the median, and by about 0.3 e at most, in perchlorates, where our DFT code's match a calculation with all the electrons."}, "notes": ["A Bader charge is not an oxidation state: in a salt it's usually smaller, and in an alloy it also counts how the atoms share the space.", "Our own script averages the atoms' charges, and gives any maximum of the density on a bond between two like atoms of a non-metal or metalloid to those atoms.", "Electrons between the atoms, as in an electride, count as an atom's unless the density has a maximum there.", "The remaining notes are on the crystal's structure and ground state.", "r²SCAN puts the magnetic metals Cr, Fe and Co too low in energy beside many of their compounds, so one that has been made can seem unstable, most of all where that element is among its competing phases.", "r²SCAN can give a metal moments that are too large, or that the real one lacks, and can choose the wrong order."], "caution": "The crystal's structure or ground state is in some doubt; see the notes after the results.", "values": {"mean_charges_e": {"Co": 0.51, "Rh": -0.46, "Zn": 0.41}, "mean_basin_volumes_Å3": {"Co": 10.4, "Rh": 15.9, "Zn": 10.4}}, "structure": {"cell": {"a": 5.952}, "sites": [["Co", "4a", 0, 0, 0], ["Rh", "8c", 0.25, 0.25, 0.25], ["Zn", "4b", 0.5, 0.5, 0.5]], "relaxed_in": "r²SCAN", "starting_structure": "a calculated one from the Alexandria database"}, "ground_state": {"method": "r²SCAN", "program": "our DFT code", "energy_above_hull_meV_per_atom": 17, "magnetic_order": "ferromagnetic"}, "notes_on_the_results": {"notes": ["The remaining notes are on the crystal's structure and ground state.", "The ground state leaves out spin–orbit coupling, which is strong on Rh, and can change or remove the moments, and with them the order and any gap."]}, "run_times": {"this_property": ["Our DFT code, r²SCAN single point with Bader charges (4 atoms, 16×16×16 k-mesh, spin-polarised): 52 s on 4 vCPUs (AMD EPYC)."]}}